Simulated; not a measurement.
{"formula": "Sr4SnBi", "space_group": "P4/mmm", "property": "orbital make-up of the electronic states", "method": {"name": "r²SCAN, with Löwdin's projections of the states", "program": "our DFT code", "known_error": "In our tests on 61 crystals, our DFT code and VASP agreed within 0.05 eV on a centre and 1 point on a share nine times in ten, but another choice of orbitals often changes a share by 10 to 60% of itself, and typically moves a centre by 0.1 eV, or by 0.3 for an early metal's d and 0.7 for a metal's p."}, "notes": ["Our DFT code projects the states on free atoms' orbitals, made orthogonal by Löwdin's method, and our own script averages over energy, so counts and shares are approximate.", "A shell's centre is the mean energy of the middle 80% of its filled states, over all its element's atoms, and its marks are the means around their 10% and 90% points. Its count includes its share of the bonds, so a formally empty shell has one too.", "Energies are from the Fermi level, and states are counted down to −17 eV. A shell may have gaps between its marks, so its centre is a mean and needn't be a level. Weight in a distant band can pull a mark far out, and the centre too.", "Densities of states are of both spins, and are converged to about 5%, except beside narrow peaks and in dips. Those at the Fermi level are averaged over about 0.1 eV, so beside a steep edge they take in its tail.", "The rest of the states lies in shells that aren't named, such as most elements' outer s, or in no orbital, as between the atoms. Most metals' empty p shells aren't projected on, so their neighbours' counts and shares take in part of that weight.", "The empty d shell of Sr is projected on for the shares, and not for the counts.", "The d shell of Sr is wide enough to take in part of the neighbours' states, so its weight at the Fermi level can be too high.", "These states are calculated without spin–orbit coupling, which would split Bi 6p and Sn 5p."], "caution": "The crystal's structure or ground state is in some doubt; see the notes after the results.", "structure": {"cell": {"a": 5.642, "c": 7.978}, "sites": [["Sr", "4i", 0, 0.5, 0.2431], ["Sn", "1a", 0, 0, 0], ["Bi", "1d", 0.5, 0.5, 0.5]], "relaxed_in": "r²SCAN", "starting_structure": "a calculated one from the Alexandria database"}, "values": {"filled_shells": {"Sn 5s": {"electrons_per_atom": 1.7, "centre_eV": -7.18, "lower_mark_eV": -7.3, "upper_mark_eV": -6.5}, "Sn 5p": {"electrons_per_atom": 4.5, "centre_eV": -1.65, "lower_mark_eV": -2.5, "upper_mark_eV": -1.3}, "Bi 6s": {"electrons_per_atom": 1.8, "centre_eV": -11.17, "lower_mark_eV": -11.2, "upper_mark_eV": -11.1}, "Bi 6p": {"electrons_per_atom": 4.9, "centre_eV": -2.68, "lower_mark_eV": -3.2, "upper_mark_eV": -1.8}}, "states_at_the_fermi_level_per_eV_per_atom": 0.42, "mean_states_per_eV_per_atom_in_ranges_from_the_fermi_level": {"−1.5 to 0 eV": 0.32, "−0.3 to 0 eV": 0.32, "0 to 0.3 eV": 0.52, "0 to 1.5 eV": 0.86}, "shares_at_the_fermi_level_percent": {"Sr 4d": 82, "Sn 5p": 3, "Sn 5s": 1, "Bi 6p": 1, "Bi 6s": 1, "the rest": 12}, "states_at_the_fermi_level_per_eV_per_atom_of_its_element": {"Sr 4d": 0.52, "Sn 5s": 0.035, "Sn 5p": 0.067, "Bi 6s": 0.025, "Bi 6p": 0.026}}, "ground_state": {"method": "r²SCAN", "program": "our DFT code", "energy_above_hull_meV_per_atom": 43, "magnetic_order": "ferromagnetic", "kind_of_order_is_decided_in_this_method": false}, "notes_on_the_results": {"notes": ["Within 1.5 eV of the Fermi level the density of states, per eV and atom and averaged over about 0.1 eV, is highest (2.07) at the upper end of that range. Within 1.5 eV of the Fermi level it is lowest (0.003) at −0.90 eV.", "The remaining notes are on the crystal's structure and ground state.", "The magnetic order is undecided, since a rougher run with opposed spins, which are slight within the atomic spheres, ended near or below parallel spins and wasn't followed up. DFT often gives a metal weak moments that the real one lacks, so this one's may not be real."]}, "run_times": {"this_property": ["Our DFT code, r²SCAN single point with density of states, 2 runs (6 atoms, 245 k-points, 1,296-point k-mesh for the density of states, spin-polarised): 35 to 36 s each on 16 vCPUs (AMD EPYC).", "Of these, the runs added for the analysis of the shells (methods run: r²SCAN) used 9.3 vCPU-minutes.", "Of these, the runs added for the analysis of the Fermi level (methods run: r²SCAN) used 9.6 vCPU-minutes.", "A calculation may also rest on runs that weren't added for it."]}}